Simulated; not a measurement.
{"formula": "CaCo2Ga5", "space_group": "Immm", "property": "Bader charges", "method": {"name": "r²SCAN, with Bader's analysis of the density", "program": "our DFT code", "known_error": "In our tests on over 100 crystals, our DFT code's and VASP's mean charges of an element differed by 0.01 e in the median, and by about 0.3 e at most, in perchlorates, where our DFT code's match a calculation with all the electrons."}, "notes": ["Sites are numbered by element in the order of the structure's list, and are given only where an element's atoms differ by 0.05 e or more.", "A Bader charge is not an oxidation state: in a salt it's usually smaller, and in an alloy it also counts how the atoms share the space.", "Our own script averages the atoms' charges, and gives any maximum of the density on a bond between two like atoms of a non-metal or metalloid to those atoms.", "Electrons between the atoms, as in an electride, count as an atom's unless the density has a maximum there.", "The remaining notes are on the crystal's structure and ground state.", "r²SCAN puts the magnetic metals Cr, Fe and Co too low in energy beside many of their compounds, so one that has been made can seem unstable, most of all where that element is among its competing phases."], "values": {"mean_charges_e": {"Ca": 1.4, "Co": -0.67, "Ga": -0.01}, "charges_of_unlike_sites_e": {"Ga1": 0.04, "Ga2": -0.03}, "mean_basin_volumes_Å3": {"Ca": 14.4, "Co": 15.5, "Ga": 17.3}}, "structure": {"cell": {"a": 3.908, "b": 6.83, "c": 9.87}, "sites": [["Ca", "2a", 0, 0, 0], ["Co", "4j", 0.5, 0, 0.271], ["Ga", "2d", 0.5, 0, 0.5], ["Ga", "8l", 0, 0.1971, 0.3415]], "relaxed_in": "r²SCAN", "starting_structure": "a calculated one from the Alexandria database"}, "ground_state": {"method": "r²SCAN", "program": "our DFT code", "energy_above_hull_meV_per_atom": 78, "magnetic_order": "none"}, "run_times": {"this_property": ["Our DFT code, r²SCAN single point with Bader charges (8 atoms, 720 k-points): 37 s on 4 vCPUs (AMD EPYC)."]}}